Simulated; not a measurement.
{"formula": "LiYb4AuO8", "space_group": "Cmmm", "property": "band gap", "method": {"name": "HSE06, without phonons or spin–orbit coupling", "program": "dft", "known_error": "We have no test on such magnets, and in our tests on 44 magnetic insulators of 3d metals HSE06 missed the measured gap by 0.7 eV on average."}, "notes": ["Whether the gap is direct is judged in the zone of the magnetic cell, which is twice as large as the crystal's primitive cell and folds its bands.", "Spin–orbit coupling, which is left out, splits a partly filled f shell, and may change this gap markedly.", "The remaining notes are on the crystal's structure and ground state.", "r²SCAN binds trivalent Yb too weakly, by about 0.6 eV for each Yb atom beyond its usual error, and divalent YbCl₂ by 0.4, in our tests against measurement. It also puts Yb's filled 4f levels too high, which narrows the gap of a compound of divalent Yb or closes it.", "r²SCAN can choose the wrong magnetic order, or give one to a crystal that really has none."], "caution": "The crystal's structure or ground state is in some doubt; see the notes after the results.", "structure": {"cell": {"a": 5.447, "b": 11.378, "c": 5.446}, "sites": [["Li", "2a", 0, 0, 0], ["Yb", "4i", 0, 0.3485, 0], ["Yb", "4j", 0, 0.1517, 0.5], ["Au", "2c", 0.5, 0, 0.5], ["O", "8m", 0.25, 0.25, 0.2498], ["O", "8o", 0.2452, 0, 0.2452]], "relaxed_in": "r²SCAN", "starting_structure": "a guess, made by putting other elements into another crystal's structure, and relaxing or resizing it with learned potentials"}, "values": {"band_gap_eV": 3.84, "gap_type": "direct", "least_direct_gap_eV": 3.84, "band_gap_with_spin_orbit_eV": null}, "ground_state": {"method": "r²SCAN", "program": "dft", "energy_above_hull_meV_per_atom": 72, "band_gap_eV": 0.57, "band_gap_with_spin_orbit_eV": 0.49, "magnetic_order": "antiferromagnetic"}, "notes_on_the_results": {"notes": ["HSE06 with spin–orbit coupling isn't set up here for magnets. The change that the coupling makes in r²SCAN would leave a gap of 3.76 eV, but what it does to this partly filled shell there needn't hold in HSE06.", "The remaining notes are on the crystal's structure and ground state.", "The ground state's band edges weren't searched for again with spin–orbit coupling, so its gap with that may be too wide."]}, "run_times": {"this_property": ["HSE06 single point with band energies (28 atoms, 24 k-points, bands at 6 k-points, spin-polarised): 16 min on 16 vCPUs (Intel Xeon)."]}}